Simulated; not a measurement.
{"material": "amorphous Mg₂Nb₂O₇ on GaAs", "family": "amorphous insulators on silicon, germanium and other cubic channels", "design": {"channel": "GaAs", "host": "Nb", "guest": "Mg", "share": 0.5, "nitrogen": 0}, "what": "one cell of amorphous Mg₂Nb₂O₇", "formula": "Mg20Nb20O70", "method": "Quenched from the melt with the learned potential PET-MAD, which also gave the vibrations, and relaxed with its cell in r²SCAN (our DFT code). The gap with vibrations is from one snapshot, so its difference from the gap at rest is noisy. A gap is at Γ. It passes over one filled level for every 20 anions, and up to as many empty ones that are spread over fewer than ten atoms. The number of empty levels that are passed over is 4 in r²SCAN, 4 in HSE06, and in dielectric-dependent PBE0 4 at rest and 1 in the snapshot. So those four gaps may not all end on the same level. With 1 empty level passed over in each, and the same filled ones, the gaps would be 3.84, 4.92, 6.03 and 6.06 eV. Our DFT code is version 0.2.0, and VASP is version 6.6.1, in our patched build r10. PET-MAD gives forces in two ways, as the gradient of its energy and by a quicker direct prediction, which needn't agree with it. This cell was quenched with the gradient, and the glasses in the method's own check against measurements with the direct forces. The optical permittivity is from r²SCAN in VASP.", "check_against_measurements": {"summary": "This method failed its check, against internal photoemission from one group on 12 channels and photoemission from seven groups on silicon. Between channels, a change in the insulator's conduction edge over the channel's valence edge was 0.68 eV off (root mean square), where 0.5 was allowed and predicting no change gives 0.70. A change of insulator was 0.69 eV off for electrons, against 0.64, and 0.87 for holes, against 0.92. Without silica, both were about twice as far off as predicting no change. Against internal photoemission, the conduction edges of insulators other than silica lay 0.5 eV too low on silicon, on average, and 0.5 eV too high on germanium. Barriers for holes were 0.7 eV too high on average, and Al₂O₃'s and HfO₂'s on silicon 0.9 to 2.3 eV too high. Nine of the alloy channels weren't compared, SiGe among them. The channel's gap, which the barrier for electrons subtracts, is unchecked, as are the density, the permittivity and the bonds.", "properties": {}}, "caveats": ["By our own rule, a cell is partly crystallised if its cations' strongest Bragg peak is over half a perfect crystal's. Glassy ones have 0.15 to 0.4 of it, and some lie between.", "The hybrid's gaps of these glasses can miss those of real films by about 2 eV either way. Silica's is 9.9 eV against a measured 8.9 (Afanas'ev and Stesmans, 2000)."], "quench_ps": 14.7, "partly_crystallised": false, "density_g_cm3": 3.703, "optical_permittivity_zz": 3.495, "gap_ev": {"r2scan": 4.148, "hse06": 5.242, "dielectric_dependent_pbe0": 6.356, "dielectric_dependent_pbe0_with_vibrations": 6.064}, "cations": {"Mg": {"anions_around": 4.8, "median_bond_angstrom": 2.038}, "Nb": {"anions_around": 5.35, "median_bond_angstrom": 1.95}}, "largest_force_left_ev_angstrom": 0.038, "structure_from_learned_potential": {"lattice_angstrom": [[11.69, 0.0, 0.0], [0.0, 11.69, 0.0], [0.0, 0.0, 11.69]], "sites_fractional": [["O", 0.8446, 0.1325, 0.5282], ["Nb", 0.4343, 0.4919, 0.0298], ["O", 0.1902, 0.6701, 0.2384], ["O", 0.0494, 0.5088, 0.9332], ["O", 0.0803, 0.9707, 0.9193], ["Nb", 0.3954, 0.8068, 0.472], ["Nb", 0.3493, 0.7611, 0.9446], ["Nb", 0.2029, 0.9737, 0.2982], ["Nb", 0.4567, 0.6598, 0.7035], ["O", 0.3103, 0.1458, 0.0077], ["Mg", 0.1056, 0.6126, 0.0788], ["O", 0.1646, 0.3329, 0.7744], ["O", 0.8027, 0.5962, 0.5913], ["O", 0.3924, 0.6508, 0.0654], ["O", 0.2971, 0.3113, 0.5612], ["O", 0.7319, 0.5037, 0.3263], ["Mg", 0.7526, 0.8275, 0.3751], ["O", 0.3094, 0.8577, 0.3258], ["O", 0.0048, 0.1908, 0.93], ["O", 0.0535, 0.265, 0.457], ["Mg", 0.681, 0.254, 0.5466], ["Mg", 0.1844, 0.4866, 0.8358], ["Mg", 0.2146, 0.272, 0.4175], ["O", 0.7062, 0.762, 0.9867], ["O", 0.0382, 0.516, 0.2055], ["O", 0.3168, 0.7344, 0.761], ["O", 0.5127, 0.7753, 0.5901], ["Mg", 0.9706, 0.261, 0.1054], ["O", 0.4513, 0.7005, 0.3518], ["O", 0.5198, 0.0508, 0.9855], ["Nb", 0.8463, 0.0226, 0.1958], ["Mg", 0.8671, 0.4675, 0.2036], ["O", 0.0028, 0.9471, 0.5466], ["O", 0.8949, 0.0928, 0.3271], ["O", 0.7659, 0.8779, 0.5577], ["Nb", 0.2869, 0.3038, 0.1408], ["O", 0.8361, 0.9479, 0.0135], ["Mg", 0.1632, 0.0066, 0.557], ["O", 0.8856, 0.7266, 0.3996], ["O", 0.9082, 0.3102, 0.2563], ["Mg", 0.5108, 0.3951, 0.786], ["O", 0.6763, 0.9689, 0.3383], ["O", 0.2137, 0.0872, 0.6939], ["O", 0.0666, 0.9052, 0.3104], ["Nb", 0.2658, 0.2446, 0.7024], ["Mg", 0.3493, 0.7256, 0.2143], ["Mg", 0.0679, 0.798, 0.8969], ["Mg", 0.6439, 0.6407, 0.8955], ["O", 0.3875, 0.8489, 0.095], ["O", 0.8176, 0.6198, 0.1477], ["O", 0.695, 0.135, 0.6817], ["Nb", 0.7206, 0.2398, 0.7938], ["O", 0.9712, 0.5151, 0.4135], ["Mg", 0.2053, 0.9601, 0.8016], ["Nb", 0.8293, 0.5809, 0.4367], ["O", 0.8673, 0.3871, 0.0471], ["O", 0.488, 0.7143, 0.8654], ["O", 0.4259, 0.5048, 0.6854], ["O", 0.3133, 0.2613, 0.2857], ["O", 0.8239, 0.8572, 0.2177], ["O", 0.6227, 0.6323, 0.7207], ["O", 0.584, 0.181, 0.428], ["O", 0.1984, 0.7091, 0.9593], ["Nb", 0.1186, 0.5658, 0.3379], ["Mg", 0.0156, 0.8157, 0.4381], ["O", 0.2222, 0.4662, 0.3998], ["O", 0.9772, 0.7332, 0.0165], ["O", 0.9695, 0.087, 0.1071], ["O", 0.1485, 0.5784, 0.7008], ["O", 0.2784, 0.4597, 0.1354], ["Nb", 0.9031, 0.4499, 0.9094], ["O", 0.3374, 0.6575, 0.5572], ["Mg", 0.4555, 0.207, 0.9375], ["Nb", 0.8309, 0.7571, 0.0801], ["O", 0.1153, 0.6897, 0.4829], ["O", 0.5595, 0.4975, 0.9302], ["Nb", 0.9093, 0.2499, 0.4047], ["O", 0.807, 0.3455, 0.4799], ["O", 0.5975, 0.2705, 0.8832], ["O", 0.6508, 0.3625, 0.6849], ["O", 0.3247, 0.9234, 0.9129], ["Nb", 0.8613, 0.9978, 0.6047], ["O", 0.1365, 0.2592, 0.1112], ["O", 0.2207, 0.0113, 0.1452], ["Mg", 0.6838, 0.0336, 0.0001], ["O", 0.8558, 0.3479, 0.7908], ["Nb", 0.5476, 0.0512, 0.3535], ["O", 0.6694, 0.6874, 0.421], ["O", 0.1165, 0.8233, 0.733], ["O", 0.4366, 0.3249, 0.0595], ["O", 0.2088, 0.0832, 0.4147], ["O", 0.2641, 0.8662, 0.5496], ["Nb", 0.5703, 0.5675, 0.3368], ["Mg", 0.741, 0.5007, 0.7085], ["Nb", 0.9327, 0.0526, 0.9206], ["Mg", 0.3519, 0.4752, 0.523], ["O", 0.9016, 0.0045, 0.7613], ["Mg", 0.6812, 0.7299, 0.5909], ["O", 0.524, 0.5266, 0.1925], ["O", 0.4691, 0.9551, 0.4566], ["O", 0.5, 0.4793, 0.4398], ["O", 0.781, 0.1354, 0.9074], ["O", 0.3326, 0.4875, 0.9098], ["Nb", 0.3893, 0.0088, 0.0675], ["Mg", 0.1387, 0.1089, 0.0316], ["O", 0.7998, 0.5603, 0.865], ["O", 0.3989, 0.2599, 0.7856], ["Nb", 0.186, 0.7107, 0.6351], ["O", 0.451, 0.0505, 0.2161], ["O", 0.7174, 0.0949, 0.1516]]}, "structure_after_r2scan": {"lattice_angstrom": [[11.818, 0.08, -0.275], [0.08, 11.35, -0.329], [-0.275, -0.329, 11.599]], "sites_fractional": [["O", 0.8455, 0.1631, 0.5368], ["Nb", 0.4449, 0.4859, 0.0277], ["O", 0.1827, 0.6622, 0.2348], ["O", 0.0516, 0.4945, 0.9366], ["O", 0.0821, 0.9769, 0.9201], ["Nb", 0.3877, 0.8126, 0.4787], ["Nb", 0.3445, 0.7494, 0.9439], ["Nb", 0.1914, 0.9695, 0.2865], ["Nb", 0.4594, 0.6621, 0.7027], ["O", 0.312, 0.1493, 0.0119], ["Mg", 0.1001, 0.6032, 0.0806], ["O", 0.1676, 0.3418, 0.7742], ["O", 0.8066, 0.6098, 0.6013], ["O", 0.3952, 0.648, 0.0667], ["O", 0.2971, 0.3113, 0.5591], ["O", 0.7319, 0.5083, 0.3189], ["Mg", 0.7489, 0.8203, 0.3729], ["O", 0.2959, 0.8539, 0.3285], ["O", 0.0074, 0.2064, 0.9417], ["O", 0.0583, 0.2687, 0.4603], ["Mg", 0.6936, 0.2621, 0.5435], ["Mg", 0.1862, 0.5038, 0.8408], ["Mg", 0.2149, 0.2735, 0.4083], ["O", 0.7058, 0.7962, 0.9763], ["O", 0.0207, 0.514, 0.2027], ["O", 0.3147, 0.7285, 0.7606], ["O", 0.5084, 0.7835, 0.5983], ["Mg", 0.9861, 0.2815, 0.1238], ["O", 0.447, 0.7006, 0.3561], ["O", 0.5198, 0.0342, 0.9862], ["Nb", 0.862, 0.0242, 0.1958], ["Mg", 0.8467, 0.4753, 0.1946], ["O", 0.9966, 0.9612, 0.5363], ["O", 0.8899, 0.1062, 0.3356], ["O", 0.769, 0.8883, 0.5531], ["Nb", 0.3043, 0.3039, 0.1497], ["O", 0.8694, 0.9393, 0.0171], ["Mg", 0.1554, 0.0174, 0.5463], ["O", 0.8827, 0.7146, 0.396], ["O", 0.9002, 0.3207, 0.2636], ["Mg", 0.5141, 0.3887, 0.7854], ["O", 0.6497, 0.9492, 0.3335], ["O", 0.207, 0.0912, 0.6929], ["O", 0.0509, 0.9086, 0.2939], ["Nb", 0.2647, 0.249, 0.6994], ["Mg", 0.3413, 0.7165, 0.2161], ["Mg", 0.068, 0.7984, 0.903], ["Mg", 0.6478, 0.6445, 0.9016], ["O", 0.378, 0.8452, 0.0998], ["O", 0.7943, 0.6211, 0.1197], ["O", 0.7009, 0.1108, 0.6751], ["Nb", 0.7198, 0.2226, 0.7934], ["O", 0.9757, 0.5055, 0.4218], ["Mg", 0.1971, 0.9621, 0.7971], ["Nb", 0.8315, 0.5683, 0.4473], ["O", 0.8653, 0.383, 0.0449], ["O", 0.4872, 0.7133, 0.8709], ["O", 0.4375, 0.5021, 0.679], ["O", 0.338, 0.2757, 0.2982], ["O", 0.8292, 0.8552, 0.2193], ["O", 0.6256, 0.6408, 0.7248], ["O", 0.5923, 0.1834, 0.4284], ["O", 0.1953, 0.6894, 0.948], ["Nb", 0.1106, 0.5654, 0.3381], ["Mg", 0.005, 0.8222, 0.4252], ["O", 0.2175, 0.4635, 0.3936], ["O", 0.9806, 0.7262, 0.0196], ["O", 0.9751, 0.1034, 0.1136], ["O", 0.1469, 0.5733, 0.6893], ["O", 0.2885, 0.4615, 0.1313], ["Nb", 0.907, 0.4333, 0.908], ["O", 0.3361, 0.6567, 0.5541], ["Mg", 0.4615, 0.1965, 0.9358], ["Nb", 0.8349, 0.7617, 0.0729], ["O", 0.1112, 0.6954, 0.4727], ["O", 0.5682, 0.4962, 0.9333], ["Nb", 0.9119, 0.2703, 0.4131], ["O", 0.8073, 0.3793, 0.4914], ["O", 0.5984, 0.2578, 0.8788], ["O", 0.6546, 0.3544, 0.6895], ["O", 0.3149, 0.9165, 0.9138], ["Nb", 0.8595, 0.016, 0.6031], ["O", 0.1501, 0.2619, 0.1393], ["O", 0.2184, 0.0078, 0.1387], ["Mg", 0.6869, 0.9873, 0.9926], ["O", 0.8585, 0.3178, 0.7917], ["Nb", 0.5357, 0.0495, 0.3603], ["O", 0.6662, 0.6873, 0.4323], ["O", 0.1109, 0.8183, 0.7343], ["O", 0.4481, 0.3196, 0.062], ["O", 0.2047, 0.0873, 0.404], ["O", 0.2574, 0.8717, 0.5555], ["Nb", 0.5691, 0.5687, 0.3416], ["Mg", 0.7378, 0.5043, 0.702], ["Nb", 0.9358, 0.0629, 0.9271], ["Mg", 0.3579, 0.4695, 0.5149], ["O", 0.9118, 0.0185, 0.7578], ["Mg", 0.6815, 0.7431, 0.5985], ["O", 0.5269, 0.5271, 0.1909], ["O", 0.4552, 0.9643, 0.4667], ["O", 0.5062, 0.4757, 0.4394], ["O", 0.7751, 0.1129, 0.9098], ["O", 0.3436, 0.4868, 0.9006], ["Nb", 0.389, 0.0048, 0.0644], ["Mg", 0.1428, 0.118, 0.035], ["O", 0.8044, 0.5493, 0.8634], ["O", 0.3987, 0.2549, 0.7869], ["Nb", 0.1836, 0.7082, 0.632], ["O", 0.4451, 0.0564, 0.2171], ["O", 0.7267, 0.074, 0.1444]]}, "run_times": ["r²SCAN and HSE06 on the channel's crystal in our DFT code (8 atoms): 46 s on 16 vCPUs (Intel Xeon).", "melt and quench of the insulator on the channel with PET-MAD, 10 runs (243 atoms): 512 to 2,111 s each on 16 vCPUs (AMD EPYC, Intel Xeon).", "r²SCAN relaxation of the stack in our DFT code, 10 runs (243 atoms): 251 to 1,042 s each on 16 vCPUs (AMD EPYC, Intel Xeon).", "melt, quench and vibrations of the glass with PET-MAD, on its energy's gradient, 6 runs (110 atoms): 4,148 to 4,518 s each on 4 vCPUs (AMD EPYC).", "r²SCAN relaxation of the glass in our DFT code, 6 runs (110 atoms): 170 to 470 s each on 16 vCPUs (AMD EPYC, Intel Xeon).", "levels of the glass in our DFT code, once with HSE06 and twice with dielectric-dependent PBE0, 6 runs (110 atoms): 297 to 519 s each on 16 vCPUs (AMD EPYC)."]}